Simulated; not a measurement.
{"film": "amorphous In–Sn oxide (In:Sn = 9:1)", "defect": "one added H", "series": "Added H atoms in amorphous In–Sn oxide (In:Sn = 9:1), from site to site", "method": "Plane-wave PAW DFT in our DFT code, at the one k-point (¼, ¼, ¼) and at the film's own fixed lattice. r²SCAN found the structures, with the middle of a smooth cutoff at 330 eV in the searches and then at 540 eV. HSE06, DD-PBE0 and HISS are single points at those structures, at 510 eV. DD-PBE0 has 1/ε∞ = 0.242 of exact exchange, by the film's calculated ε∞, and HISS is a double range-separated hybrid. An even number of electrons was relaxed without spin, and then tested for a lower magnetic state in r²SCAN, but in the hybrids only at saddles with a narrow gap. \"HSE06, relaxed\" is no single point, but has each structure converged again in HSE06. At each charge DFT relaxed starting structures about the site, and for a full shell that stayed there a learned potential proposed more. The lowest form at the site was taken, which needn't be the lowest in the cell. Where hops were searched, it then settled, step by step, into any lower minimum that it reaches with its electrons kept, either over less than 0.2 eV or, if that minimum is no hop away, by a way no higher than its lowest hop. Values are for the settled form unless they say otherwise. H was searched throughout one sphere, of radius 3.5 Å about an O, so its forms lie at different places. At +1 it's a hydroxyl. At −1 it was searched as H⁻ on metal, and separately as a hydroxyl beside two electrons that metals trap within 4.2 Å of the H, and a level takes the lower of those in each method unless it says otherwise. That second search mostly began by drawing two metals together as the O between them made way, or by making room for a lone pair on any Sn, Sb or Ge. It had no learned potential, hops or settling, so how fast its form arises is unknown, and charge 0 wasn't started from it. A formation energy has the Fermi level at the conduction edge, counts O from ½O₂ and H from ½H₂ at rest, and has Kumagai and Oba's correction for a charge's images. A level (q/q′) is the Fermi level at which those charges tie. Levels are counted from the same method's conduction edge in the perfect cell, with its atoms at rest, so a negative one is in the gap and a positive one in the band. That edge is at Γ, from a 2×2×2 mesh. Electrons that spread over more than a quarter of the atoms are the band's, and give no value. Atoms' shares and charges, lengths and harmonic wavenumbers are r²SCAN's. A free energy adds the ideal gas and three modes for each atom that comes or goes, and no other change in the film's vibrations or edges. To see whether the glass itself had relaxed, each full shell's form was undone, with any missing O put back in the best of up to 25 holes. A form one hop away wasn't, and may include such a gain. It's the end of one of the lowest few hops, and others may end lower. A metal counts as bonded to O and to H within 2.65 and 2.45 Å for In and 2.6 and 2.35 Å for Sn. A bond to O is broken or made if it passes that by 0.15 Å on both sides. Coordinates are in Å from the O, the vacant site, the H or the middle of two H.", "film's_making": "The film is modelled by 6 cubic and periodic cells of 153 atoms, with no surface and no hydrogen of their own. They're fully oxidised (In at +3, Sn at +4), so no cation dopes them, and they have no carriers. A learned potential cooled each from a melt, at 30 K/ps from 1,900 to 700 K, at no pressure. Its cations began mixed at random, and cells so small can't show whether they would separate. 6 more of this film's cells were dropped for beginning to crystallise. r²SCAN relaxed the cells to zero pressure, though a cube keeps a shear stress, mostly of 1 to 2 GPa, and aged them: it put a vacancy (neutral, and +2) or a proton at each O, or a hydride beside each metal atom, relaxed, undid that and relaxed again, and kept forms that were over 0.04 eV lower with no O–O or metal–metal bond. A wider search can still find lower ones. A sputtered or ALD film isn't made so, and its structure may differ.", "known_errors": "A random sample of defects was repeated, across some tens of amorphous oxides of In or Sn with various other cations. At the same structures, 34 r²SCAN levels differed in VASP by 0.03 eV, and 70 formation energies by 0.05 (root mean squares; 2 and 4% of the gap). From each method's conduction edge, 136 levels lay on average 0.53 eV higher in r²SCAN than in the RPA with G₀W₀'s edge, and 0.38 higher in HSE06 (20 and 14% of G₀W₀'s gap). DD-PBE0's and HISS's differed from the RPA's by 2 and 4% of it (root mean squares), though their gaps are 19 and 23% wider. None of those was a one-electron level, or that of a hydroxyl's own search. At 16 sites in ten oxides with other cations than In, Ga and Zn, about 50% more starts were added to r²SCAN's search for a hydroxyl at −1. Fourteen kept their energy within 0.05 eV. One came out 0.09 eV higher, and one 0.74 lower, which lowers its level by about a third of r²SCAN's gap. The following tests are of the same methods in amorphous In–Ga–Zn oxides. At 34 sites r²SCAN's search was repeated with twice the effort and another seed. Of their 60 forms, 49 kept their energy within 0.05 eV. Seven came out lower, by up to 0.4 eV (about 30% of r²SCAN's gap), and four higher, by up to 0.75. Forms in five compositions were relaxed again in cells eight times as large, in r²SCAN at the lower cutoff and with no new search. Some bare vacancies then gave their electrons to the band, and fell by 0.4 to 1.5 eV (30% of r²SCAN's gap or more), so the small cell can hold forms that a film wouldn't. They were all three neutral ones whose filled level lay within 0.3 eV of the conduction edge, three of 13 from there to 0.7, and seven of nine at +1 within 0.6, but none of 13 deeper forms. With electrons kept at the defect, 39 levels moved by 0.05 eV (root mean square; 4% of that gap), and 81 formation energies by 0.06, but 20 others, in which more than five atoms move over 0.5 Å, by 0.18 (15%). Those tests were made before the hydroxyl was searched at −1. With about twice the starts its energy stayed within 0.05 eV at 17 of 24 sites, fell at six, by up to 0.3 eV (about 25% of r²SCAN's gap), and rose at one, by 0.4. A site then also starts from the whole cell's other minima, which lowered about one in eight, by a median of 0.3 eV and up to 1.2. Others may be missed by as much. In cells eight times as large, 20 forms with two electrons trapped beside one H were relaxed again too. Five of the nine whose filled level lay over r²SCAN's conduction edge or within 0.3 eV of it gave them to the band, but none of 11 deeper ones. With their electrons kept, their levels moved by 0.05 eV (root mean square; 3% of r²SCAN's gap). With the hydroxyl, 13 r²SCAN levels differed in VASP by 0.02 eV (2% of the gap), and 11 lay on average 0.57 eV over the RPA's, HSE06's 0.36 over, DD-PBE0's 0.04 under and HISS's 0.06 over (19, 12, 1 and 2% of G₀W₀'s gap). The correction for images puts its whole charge at the H, which by a model of two point charges lowers its level by about 0.02 eV.", "lab_check": "Nothing that this method gives for defects in this film has been checked against measurements. Against six measured amorphous oxides with Sn or Mg, HSE06's gaps were on average 31% too narrow, and HISS's and DD-PBE0's 12 and 15% off (root mean squares). What follows is of the same method in oxides of In, Ga and Zn alone. We found no measured thermodynamic level or formation energy of this defect in an amorphous film, so those and their trends with composition are unchecked. r²SCAN and HSE06 make H a shallow donor in crystalline ZnO, In₂O₃ and β-Ga₂O₃, as H or muonium is observed to be, while DD-PBE0 and HISS put its (+1/−1) level 0.3 eV under β-Ga₂O₃'s conduction edge. In dense amorphous InGaZnO₄ each method makes the lowest H⁺ stabler than the lowest H⁻ up to the conduction edge, in all eight cells, and in HSE06 no neutral atom was stable at any of 58 sites, as measured carriers and muons imply. A hydroxyl beside two trapped electrons, which was searched after that check, is stabler than the cell's lowest H⁺ at the edge in one of them in DD-PBE0 and HISS, and in none in r²SCAN or HSE06. With no bar set, H⁻'s filled level there (at the 50 or so sites where it stood out from the valence band) was on average 27% shallower in HSE06 than a measured state that grows with H but may be OH's, and 3 to 6% deeper in HISS and DD-PBE0. Five of hydrogen's harmonic wavenumbers in crystalline ZnO and In₂O₃ were 5.3% from measured ones in r²SCAN (root mean square, with the stretches' anharmonicity taken out), which just misses our bar of 5%. HSE06's gap of amorphous InGaZnO₄ is 21% under measured ones, and DD-PBE0's and HISS's are 8 to 9% over.", "cell": {"atoms": "In54 Sn6 O93", "side_Å": 12.59, "film's_density_g/cm³": 6.94}, "site": "cell 2, site 64, an O that was chosen at random, apart from its cell's others", "cell's_gap_eV": {"r²SCAN": 0.86, "HSE06": 1.76, "DD-PBE0": 2.37, "HISS": 2.68, "HSE06, relaxed": 1.83}, "calculated_static_permittivity_in_the_correction": 17.5, "charges": [{"charge": "+1", "starting_structures": "59, of which 10 went to another place or bonding", "hydrogen_is": "a hydroxyl", "hydrogen": [{"nearest_O_Å": 0.985, "next_O_Å": 1.95, "between_those_O_Å": 2.87, "nearest_O's_metals": "In at 2.17 Å (6 O), In at 2.23 Å (6 O), In at 2.28 Å (6 O)", "Bader_charge_e": 0.6}], "from_the_chosen_site_Å": 4.18, "film's_change": {"furthest_move": "O by 0.37 Å"}, "atoms_within_3.5_Å_xyz": "H 0.00 0.00 0.00; O -0.93 -0.30 -0.09; O 1.93 -0.18 -0.23; O 0.28 1.82 1.26; In -1.84 0.99 1.39; O 0.59 1.36 -2.03; In -1.20 0.23 -2.24; In -0.38 -2.51 -0.28; In 1.90 1.91 -0.21; O 0.14 -1.78 -2.21; In 1.94 -0.63 -2.39; O -1.02 0.05 3.11; In 2.93 -1.20 1.20; O -1.10 -2.74 1.68; O 1.68 -2.97 0.03", "H's_wavenumbers_cm⁻¹": [3392, 1002, 951], "formation_energy_eV": {"r²SCAN": -1.33, "HSE06": -1.24, "DD-PBE0": -0.97, "HISS": -0.89, "HSE06, relaxed": -1.21}, "of_which_the_images'_correction_in_r²SCAN_eV": 0.07, "to_add_for_a_free_energy_eV": {"for its H, against 0.05 bar of H₂": {"100 °C": 0.45, "250 °C": 0.57}}}, {"charge": "0", "searched_without": "any start from the hydroxyl beside trapped electrons, which with one electron may be a form too, and the lowest", "starting_structures": "2, of which 2 gave electrons to the conduction band", "no_form": "r²SCAN found none here, and the hybrids weren't tried."}, {"charge": "−1", "searched_as": "H⁻ on metal", "starting_structures": "45, of which 21 gave electrons to the conduction band and 5 went to another place or bonding", "hydrogen_is": "H on metal", "hydrogen": [{"nearest_O_Å": 2.297, "its_metals": "In at 1.74 Å (4 O), In at 1.89 Å (5 O)", "Bader_charge_e": -0.43}], "from_the_chosen_site_Å": 3.43, "film's_change": {"furthest_move": "O by 1.94 Å", "move_over_0.5_Å": "7 O and 5 In", "bonds_broken": "12 In–O", "bonds_made": "10 In–O"}, "atoms_within_3.5_Å_xyz": "H 0.00 0.00 0.00; In 1.64 0.56 0.15; In -1.59 0.63 -0.81; O -1.78 -1.44 -0.09; O 1.45 -0.74 2.01; O -0.99 2.58 0.12; O 2.28 -0.25 -1.75; O -1.14 0.12 -2.70; Sn -0.48 -2.98 -0.35; O 0.85 2.25 -1.93; O -2.87 0.93 0.72; O 1.92 2.53 0.58; In 0.69 -0.92 -3.08; O 1.75 -2.82 -0.05; In -1.64 2.13 2.09", "H's_wavenumbers_cm⁻¹": [1930, 882, 386], "highest_filled_Kohn–Sham_level_with_over_8%_on_H,_where_near_or_over_the_valence_edge_eV": {"HSE06": -1.79, "DD-PBE0": -2.4, "HISS": -2.68, "HSE06, relaxed": -1.86}, "formation_energy_eV": {"r²SCAN": 1.53, "HSE06": 1.13, "DD-PBE0": 0.88, "HISS": 0.27, "HSE06, relaxed": 1.11}, "of_which_the_images'_correction_in_r²SCAN_eV": 0.06}, {"charge": "−1", "searched_as": "a hydroxyl beside two trapped electrons", "starting_structures": "101, of which 78 gave electrons to the conduction band, 5 went to another place or bonding and 4 trapped their charge elsewhere in the film. The structure given was relaxed from a minimum of another search in this cell", "hydrogen_is": "a hydroxyl", "hydrogen": [{"nearest_O_Å": 1.011, "next_O_Å": 1.57, "between_those_O_Å": 2.58, "nearest_O's_metals": "In at 2.19 Å (6 O), In at 2.30 Å (6 O), In at 2.30 Å (6 O)", "Bader_charge_e": 0.62}], "trapped_electrons": {"of_the_highest_filled_level": "Sn with 4 O has 22% (and gains 0.81 e), In with 5 O has 10% (and gains 0.28 e)", "closest_of_those_metals": "Sn–In at 2.84 Å, against 4.47 in the perfect film"}, "from_the_chosen_site_Å": 0.98, "film's_change": {"furthest_move": "O by 1.40 Å", "move_over_0.5_Å": "7 O, 1 Sn and 2 In", "bonds_broken": "9 In–O and 2 Sn–O", "bonds_made": "3 In–O"}, "atoms_within_3.5_Å_xyz": "H 0.00 0.00 0.00; O 0.80 -0.12 0.61; O -1.25 0.22 -0.93; In 0.90 -2.39 0.29; O -1.09 -2.21 0.84; Sn -2.54 0.66 0.59; In 2.49 1.09 -0.08; In 0.15 -0.42 2.80; O 1.04 2.55 -0.95; In -0.64 1.85 -2.17; O -1.85 -0.13 2.32; O 0.98 -2.23 -1.84; O -1.61 2.54 0.74; In 0.32 3.17 0.97; O 0.20 1.99 2.79", "H's_wavenumbers_cm⁻¹": [2800, 1179, 1122], "trapped_electrons'_Kohn–Sham_level_eV": {"r²SCAN": -0.03, "HSE06": -0.53, "DD-PBE0": -1.12, "HISS": -1.04, "HSE06, relaxed": -0.74}, "formation_energy_eV": {"r²SCAN": 1.14, "HSE06": 0.76, "DD-PBE0": 0.5, "HISS": 0.23, "HSE06, relaxed": 0.7}, "of_which_the_images'_correction_in_r²SCAN_eV": 0.09, "relaxed_at_+1,_in_r²SCAN_at_the_lower_cutoff": {"over_the_form_given_at_+1_eV": 0.88, "film's_furthest_atom_from_its_first_place_Å": 1.28}}], "level_(+1/−1)_from_the_conduction_edge_eV": {"r²SCAN": 1.23, "HSE06": 1.0, "DD-PBE0": 0.74, "HISS": 0.56, "HSE06, relaxed": 0.95}, "that_level_with_each_form_at_−1_eV": {"searched as H⁻ on metal": {"r²SCAN": 1.43, "HSE06": 1.19, "DD-PBE0": 0.93, "HISS": 0.58, "HSE06, relaxed": 1.16}, "searched as a hydroxyl beside two trapped electrons": {"r²SCAN": 1.23, "HSE06": 1.0, "DD-PBE0": 0.74, "HISS": 0.56, "HSE06, relaxed": 0.95}}, "stable_charge_at_the_conduction_edge,_before_any_hop": {"r²SCAN": "+1", "HSE06": "+1", "DD-PBE0": "+1", "HISS": "+1", "HSE06, relaxed": "+1"}, "those_methods_agree_on_it": true, "notes": ["At charge +1, it settled outside the places or the bonding that were searched, and the values are for where it went.", "In the first form at −1, the film doesn't go back once the defect is undone, but in r²SCAN stays 0.65 eV over where it began.", "In the second form at −1, in r²SCAN, the highest filled level lies over the conduction edge or within 0.3 eV of it, so in a larger cell the band may take its electrons.", "In the second form at −1, the film doesn't go back once the defect is undone, but in r²SCAN stays 0.18 eV over where it began."], "note_on_the_runs": "A run of rough relaxations has up to four, with the time of all and the steps of the longest.", "run_times": ["rough r²SCAN relaxations of a search, in our DFT code, 63 runs (153 to 154 atoms): 74 to 2,958 s each on 4 vCPUs (AMD EPYC, Intel Xeon).", "relaxations with a learned potential, and not DFT, 2 runs (154 atoms): 8 s each on one shared H100.", "r²SCAN relaxation and single point, in our DFT code, 6 runs (153 to 154 atoms): 169 to 319 s each on 8 vCPUs (AMD EPYC, Intel Xeon).", "single points in HSE06, DD-PBE0, HISS, with the search for lower states, in our DFT code, 4 runs (153 to 154 atoms): 38 to 62 s each on one H100.", "HSE06 relaxation and single point, in our DFT code, 4 runs (153 to 154 atoms): 21 to 27 s each on one H100.", "r²SCAN force constants by finite differences, in our DFT code, 3 runs (154 atoms): 289 to 551 s each on 8 vCPUs (AMD EPYC).", "the molecule H₂ in each method, in our DFT code (2 atoms): 97 s on 8 vCPUs (AMD EPYC).", "single points in r²SCAN, HSE06, DD-PBE0, HISS, with the search for lower states, in our DFT code (153 atoms): 121 s on one H100.", "single points in HSE06, with the search for lower states, in our DFT code (153 atoms): 32 s on one H100."]}